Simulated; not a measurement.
{"formula": "Pr2Mn2O3Se2", "space_group": "I4/mmm", "property": "Bader charges", "method": {"name": "r²SCAN, with Bader's analysis of the density", "program": "our DFT code", "known_error": "In our tests on ten compounds of lanthanides with 4f in the core, our DFT code's charge on the lanthanide was 0.03 to 0.08 e higher than VASP's, and no other element's differed by more."}, "notes": ["A Bader charge is not an oxidation state: in a salt it's usually smaller, and in an alloy it also counts how the atoms share the space.", "Our own script averages the atoms' charges, and gives any maximum of the density on a bond between two like atoms of a non-metal or metalloid to those atoms.", "The remaining notes are on the crystal's structure and ground state.", "Pr is calculated as trivalent, with its 4f electrons held in the core, so their moment and levels are left out. Its PAW file is pslibrary's, regenerated with an added f projector that was set by agreement with VASP.", "Pr's filled 4f level can really lie above the anions' bands, and narrow the gap greatly.", "r²SCAN can choose the wrong magnetic order, or give one to a crystal that really has none."], "caution": "The crystal's structure or ground state is in some doubt; see the notes after the results.", "structure": {"cell": {"a": 4.085, "c": 19.135}, "sites": [["Pr", "4e", 0, 0, 0.1874], ["Mn", "4c", 0, 0.5, 0], ["O", "2a", 0, 0, 0], ["O", "4d", 0, 0.5, 0.25], ["Se", "4e", 0, 0, 0.4001]], "relaxed_in": "r²SCAN", "starting_structure": "a calculated one from the Materials Project"}, "values": {"mean_charges_e": {"Pr": 2.12, "Mn": 1.26, "O": -1.39, "Se": -1.3}, "mean_basin_volumes_Å3": {"Pr": 18.5, "Mn": 11.0, "O": 13.4, "Se": 30.2}}, "ground_state": {"method": "r²SCAN", "program": "our DFT code", "energy_above_hull_meV_per_atom": 0, "magnetic_order_without_4f_moments": "antiferromagnetic"}, "notes_on_the_results": {"notes": ["The remaining notes are on the crystal's structure and ground state.", "Without a U, the gap in r²SCAN of a compound with moments on an open d shell can be several times too narrow."]}, "run_times": {"this_property": ["Our DFT code, r²SCAN single point with Bader charges (9 atoms, 243 k-points, spin-polarised): 37 s on 4 vCPUs (AMD EPYC)."]}}